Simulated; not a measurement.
{"film": "amorphous In–Ga–Zn oxide (In:Ga:Zn = 1:2:1)", "defect": "an oxygen vacancy", "method": "Plane-wave PAW DFT in VASP 6.6.1, with the potentials In_d, Ga_d_GW, Zn, O and H, at 450 eV, in a periodic amorphous cell of about 72 metal atoms, made self-consistent at the one k-point (¼, ¼, ¼). Each run begins with a rough one in PBEsol, which in a charged cell gives a BRMIX warning, as it starts from neutral atoms. Every run is a single point at a structure that r²SCAN relaxed in our DFT code, in a cell that a learned potential had quenched. A defect's structure is a minimum from a search about one site. It needn't be the lowest there, nor its charge the stable one. The cell has one defect for about 100 O, and a uniform background cancels any charge. Its O are matched to the perfect film's by the least movement, which also names any vacant site, and a distance from the defect is from the nearest of that site and its H. r²SCAN and LAK are meta-GGAs, and HSE06 is a screened hybrid. A shift is a core electron's binding energy, as XPS sees it, less its element's mean in the perfect cell. An initial-state shift has no hole, and is that of the depth of r²SCAN's 1s level, for the metals too. A shift with the hole comes from the cost in total energy of taking an electron from one atom's O 1s, In 3d, Ga 2p or Zn 2p shell and out of the cell, while the valence electrons relax, without spin, and the atoms and the other core electrons are held. That cost less the 1s level's depth is set against its mean over eight O, or two atoms of that metal, drawn at random from the perfect cell, and the difference is added to the initial-state shift. A defect's cell is aligned with the perfect one on the levels of the half of the atoms that lie furthest from the defect. The atoms described are any hydroxyl's O, the nearest metal to any H on metal and, where electrons are trapped, the nearby metal or pair of metals whose spheres gain most s electrons in r²SCAN. Beside an H, those must also match the metals that hold the electrons in our DFT code. If that leaves no O or no metal, the most changed one is added, which is that within 4 Å whose 1s level the defect moves most, up or down. In, Ga and Zn count as bonded to O within 2.65, 2.35 and 2.5 Å, and to H within 2.45, 2.2 and 2.25, and H to O within 1.3.", "film's_making": "The film is modelled by 8 cubic, periodic and stoichiometric cells of 171 atoms, with no surface and no hydrogen of their own. A learned potential cooled each from a melt, at 10 K/ps from 1,900 to 700 K, at no pressure. r²SCAN relaxed the cells to zero pressure, though a cube keeps a shear stress of about 1 GPa, and aged them: it put a vacancy (neutral, and +2) or a proton at each O, or a hydride beside each metal atom, relaxed, undid that and relaxed again, and kept any form that was over 0.04 eV lower with no O–O or metal–metal bond. A wider search can still find lower ones. A sputtered or ALD film isn't made so, and its structure may differ.", "known_errors": "An initial-state shift can have the wrong sign beside a defect: in our first 450 or so defects, r²SCAN's hole added 0.4 to 1.0 eV at a hydroxyl, and took 0.3 to 1.0 eV from a metal with trapped electrons, 0.2 ± 0.1 from a hydride's metal and 0.1 ± 0.2 from an O beside a vacancy. Beside a charged defect that was alone, with no free carriers, the shifts would be roughly 0.2 eV higher for each positive charge and lower for each negative one, which can be 100% of them, and that isn't added. The few drawn atoms leave the zero of the shifts with a hole unsure by about 0.04 eV, or 8% of a shift of 0.5 eV. In five defects' cells, a cutoff of 600 eV or four k-points moved r²SCAN's shifts by at most 0.01 eV, or 2% of their mean size. Between gases, such shifts were within about 5% of those of PySCF with all electrons, though each metal had only two or three gases. No larger cell was tried, and no second code has repeated a film.", "lab_check": "Against hydroxyls' measured O 1s shifts in eight crystalline hydroxides and oxyhydroxides, r²SCAN's were 14% (0.16 eV) off on average, mostly too small, which passes our bar of 25%. LAK's and HSE06's were 12% off. In amorphous InGaZnO₄, ZnGa₂O₄ and ZnAl₂O₄, seven separations of O 1s from a metal's line, less the same in that metal's own oxide, were 92% (0.23 eV) off in r²SCAN, which misses that bar, though the sources themselves scatter by 0.1 to 0.3 eV. The shifts of metal–metal bonds in GaSe and InSe had the right sign and were 33% too small, but are too few for a test. No shift at a vacancy or a hydride was checked.", "series": "XPS shifts: oxygen vacancies in amorphous In–Ga–Zn oxide (In:Ga:Zn = 1:2:1)", "cell": {"name": "cell 2, site 126", "atoms_with_no_defect": "In18 Ga36 Zn18 O99", "side_Å": 12.88, "film's_density_g/cm³": 5.66}, "charge": "0", "metals_about_the_vacant_site_in_the_perfect_film": "In3", "atoms_within_4_Å_of_the_defect_or_described_below,_by_their_numbers_in_this_cell,_xyz_in_Å": "the vacant site: 0.00 0.00 0.00; In 16: 1.78 0.28 0.13; In 12: -0.38 2.00 0.12; O 79: 1.61 -1.88 -0.83; In 11: -0.48 -2.07 -1.55; O 162: -2.17 -0.78 -1.52; O 117: 1.22 2.52 -1.28; O 130: -1.66 2.31 -1.48; O 83: 1.43 2.59 1.27; O 109: -1.97 2.05 1.51; Ga 38: -2.27 0.89 -2.39; O 136: -0.50 -3.53 -0.15; O 125: 3.21 0.35 -1.68; O 84: 3.41 0.05 1.43; O 123: -1.10 -0.53 3.68; Ga 23: 3.21 -1.51 -1.74; Zn 65: 1.63 1.99 -3.04", "about_this_form": ["In r²SCAN this form's highest filled level lies 0.3 to 0.7 eV under the conduction edge. ", "The perfect film here is a lower form of the cell, to which the search for this defect led, though the drawn atoms are the first form's.", "The film doesn't go back once this defect is undone, so its changes include a lasting rearrangement."], "atoms": [{"line": "O 1s of atom 117", "is": "the most changed O within 4 Å", "neighbours_(and_how_many_O_each_metal_has)": "Ga at 1.86 Å (5 O), Zn at 1.88 Å (4 O), In at 2.20 Å (5 O)", "from_the_defect_Å": 3.08, "in_the_perfect_film": "Zn at 1.89 Å (4 O), Ga at 1.90 Å (5 O), In at 2.26 Å (6 O), In at 2.29 Å (6 O)", "moved_from_there_Å": 0.29, "initial-state_shift_in_r²SCAN_eV": -0.92, "of_which_the_change_from_the_perfect_film_eV": -0.63, "shift_with_the_hole_eV": {"r²SCAN": -1.1, "LAK": -1.12, "HSE06": -1.2}}, {"line": "In 3d of atom 16", "is": "a metal with a share of the trapped electrons", "neighbours": "O at 2.10, 2.30, 2.37 and 2.59 Å; nearest metal In at 2.76 Å", "from_the_defect_Å": 1.81, "in_the_perfect_film": "O at 2.05, 2.06, 2.19, 2.29, 2.41 and 2.48 Å; nearest metal Ga at 2.94 Å", "moved_from_there_Å": 0.31, "s_electrons_gained_in_r²SCAN": 0.2, "initial-state_shift_in_r²SCAN_eV": 0.2, "of_which_the_change_from_the_perfect_film_eV": 0.08, "shift_with_the_hole_eV": {"r²SCAN": -0.48, "LAK": -0.44, "HSE06": -0.57}}, {"line": "In 3d of atom 12", "is": "a metal with a share of the trapped electrons", "neighbours": "O at 2.07, 2.11, 2.20, 2.23 and 2.32 Å; nearest metal In at 2.76 Å", "from_the_defect_Å": 2.04, "in_the_perfect_film": "O at 2.06, 2.08, 2.10, 2.23, 2.25 and 2.26 Å; nearest metal In at 3.00 Å", "moved_from_there_Å": 0.13, "s_electrons_gained_in_r²SCAN": 0.05, "initial-state_shift_in_r²SCAN_eV": -0.5, "of_which_the_change_from_the_perfect_film_eV": 0.32, "shift_with_the_hole_eV": {"r²SCAN": -0.93, "LAK": -1.0, "HSE06": -1.02}}], "other_atoms_within_4_Å": {"columns": "the atom (and its neighbours), its distance from the defect in Å, its initial-state shift in r²SCAN, and the change in that from the perfect film, in eV", "rows": ["O 79 (In3Ga) 2.61 0.27 0.35", "In 11 (5 O) 2.63 0.52 0.59", "O 162 (InGaZn) 2.76 0.54 0.43", "O 130 (InGaZn) 3.20 -0.65 -0.05", "O 83 (In2Ga2) 3.22 -0.39 -0.30", "O 109 (In2Ga) 3.22 -0.27 0.03", "Ga 38 (4 O) 3.41 -0.19 0.11", "O 136 (In2Ga) 3.57 -0.09 0.04", "O 125 (InGa2) 3.64 -0.01 -0.16", "O 84 (InGaZn) 3.70 -0.23 -0.26", "O 123 (Ga3) 3.87 0.70 0.08", "Ga 23 (4 O) 3.95 0.16 0.12", "Zn 65 (4 O) 3.98 -0.55 -0.13"]}, "initial-state_shifts_in_r²SCAN_of_the_cell's_98_O": {"mean_change_from_the_perfect_film_of_the_10_within_4_Å_eV": -0.05, "greatest_eV": {"here": 0.78, "at_the_same_sites_in_the_perfect_film": 0.75}, "number_over_+0.8_eV": {"here": 0, "at_the_same_sites_in_the_perfect_film": 0}}, "mean_seconds_for_one_hole_on_16_vCPUs,_with_the_last_two_starting_from_r²SCAN's_orbitals": {"the start in PBEsol": 251, "r²SCAN": 430, "LAK": 477, "HSE06": 2745}, "run_times": ["r²SCAN ground state, with core levels and field gradients, in VASP, 2 runs (170 to 171 atoms): 711 to 792 s each on 16 vCPUs (AMD EPYC).", "single points with a core hole in r²SCAN, then LAK, then HSE06, in VASP, 3 runs (170 atoms): 3,717 to 4,109 s each on 16 vCPUs (AMD EPYC, Intel Xeon).", "LAK ground state, with core levels and field gradients, in VASP (170 atoms): 769 s on 16 vCPUs (Intel Xeon).", "HSE06 ground state, with core levels and field gradients, in VASP (170 atoms): 3,416 s on 16 vCPUs (AMD EPYC)."]}